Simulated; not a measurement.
{"formula": "Sr3Ag2Sn3", "space_group": "Cmcm", "property": "orbital make-up of the electronic states", "method": {"name": "r²SCAN, with Löwdin's projections of the states", "program": "our DFT code", "known_error": "In our tests on 61 crystals, our DFT code and VASP agreed within 0.05 eV on a centre and 1 point on a share nine times in ten, but another choice of orbitals often changes a share by 10 to 60% of itself, and typically moves a centre by 0.1 eV, or by 0.3 for an early metal's d and 0.7 for a metal's p."}, "notes": ["Our DFT code projects the states on free atoms' orbitals, made orthogonal by Löwdin's method, and our own script averages over energy, so counts and shares are approximate.", "A shell's centre is the mean energy of the middle 80% of its filled states, over all its element's atoms, and its marks are the means around their 10% and 90% points. Its count includes its share of the bonds, so a formally empty shell has one too.", "Energies are from the Fermi level, and states are counted down to −12 eV, or −17 for Sn 5s and Sn 5p. A shell may have gaps between its marks, so its centre is a mean and needn't be a level. Weight in a distant band can pull a mark far out, and the centre too.", "Densities of states are of both spins, and are converged to about 5%, except beside narrow peaks and in dips. Those at the Fermi level are averaged over about 0.1 eV, so beside a steep edge they take in its tail.", "The rest of the states lies in shells that aren't named, such as most elements' outer s, or in no orbital, as between the atoms. Most metals' empty p shells aren't projected on, so their neighbours' counts and shares take in part of that weight.", "The empty d shell of Sr is projected on for the shares, and not for the counts.", "The d shell of Sr is wide enough to take in part of the neighbours' states, so its weight at the Fermi level can be too high.", "These states are calculated without spin–orbit coupling, which would split Sn 5p."], "structure": {"cell": {"a": 4.878, "b": 11.676, "c": 16.411}, "sites": [["Sr", "4c", 0, 0.1255, 0.25], ["Sr", "8f", 0, 0.4028, 0.109], ["Ag", "8f", 0, 0.2991, 0.5999], ["Sn", "4c", 0, 0.8298, 0.25], ["Sn", "8f", 0, 0.1133, 0.0381]], "relaxed_in": "r²SCAN", "starting_structure": "a calculated one from the Alexandria database"}, "values": {"filled_shells": {"Ag 4d": {"electrons_per_atom": 9.8, "centre_eV": -4.77, "lower_mark_eV": -5.1, "upper_mark_eV": -4.2}, "Sn 5s": {"electrons_per_atom": 1.6, "centre_eV": -7.02, "lower_mark_eV": -8.5, "upper_mark_eV": -3.0}, "Sn 5p": {"electrons_per_atom": 3.6, "centre_eV": -1.63, "lower_mark_eV": -4.4, "upper_mark_eV": -0.3}}, "states_at_the_fermi_level_per_eV_per_atom": 0.44, "mean_states_per_eV_per_atom_in_ranges_from_the_fermi_level": {"−1.5 to 0 eV": 0.65, "−0.3 to 0 eV": 0.51, "0 to 0.3 eV": 0.35, "0 to 1.5 eV": 0.31}, "shares_at_the_fermi_level_percent": {"Sn 5p": 57, "Sr 4d": 31, "Ag 4d": 4, "Sn 5s": 2, "the rest": 7}, "states_at_the_fermi_level_per_eV_per_atom_of_its_element": {"Sr 4d": 0.36, "Ag 4d": 0.072, "Sn 5s": 0.018, "Sn 5p": 0.67}}, "ground_state": {"method": "r²SCAN", "program": "our DFT code", "energy_above_hull_meV_per_atom": 33, "magnetic_order": "none"}, "notes_on_the_results": {"notes": ["Within 1.5 eV of the Fermi level the density of states, per eV and atom and averaged over about 0.1 eV, is highest (0.88) at −0.45 eV. It stays above half of that from −1.63 to +0.03 eV, which reaches beyond those 1.5 eV. Within 1.5 eV of the Fermi level it is lowest (0.096) at +1.00 eV."]}, "run_times": {"this_property": ["Our DFT code, r²SCAN single point with density of states, 2 runs (16 atoms, 192 k-points, 900-point k-mesh for the density of states): 81 to 99 s each on 16 vCPUs (AMD EPYC).", "Of these, the runs added for the analysis of the shells (methods run: r²SCAN) used 22 vCPU-minutes.", "Of these, the runs added for the analysis of the Fermi level (methods run: r²SCAN) used 26 vCPU-minutes.", "A calculation may also rest on runs that weren't added for it."]}}